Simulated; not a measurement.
{"formula": "SrAg4Sb2", "space_group": "R-3m", "property": "dilute substitutional solute", "of": {"solute": "Sn"}, "method": {"name": "r²SCAN supercell, relaxed in a fixed cell and corrected for its strain", "program": "dft", "known_error": "In pure non-magnetic metals, plain r²SCAN missed 22 measured heats of solution by 0.13 eV on average and up to 0.5, 32 changes of volume by 0.6 Å³ and up to 3.8, with transition metals' the worst, and 18 bindings with a vacancy by 0.07 eV and up to 0.2, and all three heats at saturation were 0.3 to 0.7 eV too high; no compound was checked."}, "notes": ["One atom of Sn took the place of one of Sb or Sr or Ag in a supercell of 56 atoms that repeats every 9.5 Å, and the atoms were relaxed in the fixed cell. Each of four unlike sites was calculated.", "An element's sites are numbered in the order in which the structure lists them.", "The values leave out spin–orbit coupling."], "structure": {"cell": {"a": 4.747, "c": 25.348}, "sites": [["Sr", "3a", 0, 0, 0], ["Ag", "6c", 0, 0, 0.1431], ["Ag", "6c", 0, 0, 0.4359], ["Sb", "6c", 0, 0, 0.2548]], "relaxed_in": "r²SCAN", "starting_structure": "a measured one from the Crystallography Open Database"}, "values": {"replaces": "Sb", "heat_of_solution_from_its_element_eV": 0.45, "chemical_potential_of_the_replaced_atom_for_that_heat_from_its_element_eV": 0.0, "heat_of_solution_at_saturation_eV": 0.49, "change_of_volume_Å3_per_solute_atom": 0.6}, "ground_state": {"method": "r²SCAN", "program": "dft", "energy_above_hull_meV_per_atom": 14, "magnetic_order": "none"}, "notes_on_the_results": {"notes": ["Its heat of solution on Sb is 0.45 eV, counted from grey Sn (space group Fd-3m). That is for the growth of the host that favours the solute most, with a chemical potential, counted from the element at 0 K, of 0.00 eV for Sb, in equilibrium with elemental Sb. The heat would be 0.68 eV on Sr, 0.96 eV on Ag2 and 1.16 eV on Ag1, in the growth that favours each. At saturation the heat on Sb is 0.49 eV, with chemical potentials, counted from the elements at 0 K, of −0.04 eV for Sn and 0.00 eV for Sb, in equilibrium with elemental Sb and solid SnSb (structure by analogy). That heat depends on how stable solid SnSb really is, for which only a predicted structure was used. The higher the heat at saturation, the less dissolves. r²SCAN puts grey tin about 0.1 eV too low beside the metal, which raises a heat that is counted from it.", "With the Sn on Sb, relaxing moves the nearest atoms: 7 Ag by between 0.10 Å inwards and 0.02 Å outwards. The Sn ends 0.02 Å off the site, and as nearest neighbours has 7 Ag at 2.78 to 3.08 Å. By the cell's stress and the host's bulk modulus, each atom of Sn would swell the crystal by 0.6 Å³, or 2% of a mean atom's volume. This state has no moments, and no run started with one on the solute.", "On Sr the Sn would change the volume by −3.8 Å³, and has 6 Sb at 3.20 to 3.47 Å and 8 Ag at 3.29 to 4.33 Å. On Ag2 it would change the volume by +11.1 Å³, and has 7 Ag at 2.92 to 3.48 Å and 3 Sb at 3.02 Å. On Ag1 it would change the volume by +7.0 Å³, and has 4 Sb at 2.99 to 3.53 Å and 9 Ag at 3.02 to 3.17 Å.", "No site between the atoms was calculated. Each cell was relaxed again after the Sn had been pushed 0.3 Å off its place, so that no symmetry could hold it. That lowered the cell's energy by 0.11 eV for the lone Sn on Sr, 0.15 eV for the lone Sn on Ag2 and 0.08 eV for the lone Sn on Ag1, and the results above are for those forms. A lower form may still have been missed. Zero-point motion and the entropy of vibrations are left out."]}, "run_times": {"this_property": ["Choice of a supercell: 3 s on 16 vCPUs (AMD EPYC).", "r²SCAN single point, 3 runs (7 atoms, 864 k-points): 22 to 35 s each on 4 vCPUs, summing to 91 s.", "r²SCAN single point, 20 runs (56 atoms): from 29 s (16 k-points, spin-polarised) to 7.8 min (108 k-points) on 16 vCPUs, summing to 59 min.", "r²SCAN relaxation in a fixed cell, 15 runs (56 atoms, 16 k-points): from 25 s (5 steps) to 3.9 min (8 steps) on 16 vCPUs, summing to 22 min.", "Together these used 22 vCPU-hours.", "Its runs, timed or not, include those on the perfect crystal, but not any shared ones behind its elements' energies and its competing phases."]}}